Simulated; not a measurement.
{"fragment": "CHCHN", "formula": "C2H2N", "face": "NiSi(010)", "about": "Part of a network of reactions for the thermal atomic layer deposition of NiSi on itself. The slab was cut from the crystal at rev-vdW-DF2's lattice (a = 5.156, b = 3.364, c = 5.600 Å), and is 6.7 Å thick, with its lowest 40% of atoms held and Ni and Si outermost. In rev-vdW-DF2 its surface energy is 16% above that of the lowest face that was tried, (111), at chemical potentials midway between those of the film's equilibria with its two neighbouring solids. In rev-vdW-DF2's tests of this slab with Cl, CO and an adatom, a finer k-mesh than the energies' moved an energy of adsorption by up to 0.01 eV (0.9%), a wider cell (where the site was the same) by 0.05 eV (3.9%), and more held layers by 0.03 eV (2.3%), where the percentages are of those energies' mean size. Large adsorbates in the wide cell also shift the top atoms sideways, by up to 0.5 Å, which those tests don't cover. ", "method": "Plane-wave PAW DFT. rev-vdW-DF2 made the structures and vibrations, from starts that learned potentials proposed, and r²SCAN+rVV10, optB88-vdW and RPBE are single points on those structures. optB88-vdW is close kin to rev-vdW-DF2, so their agreement shows little, and RPBE has no dispersion, so it binds large fragments too weakly. A star marks what is adsorbed. Each fragment is alone in its cell on a clean face, where a film that grows is crowded and rough. Energies are electronic, with no zero-point energy unless they say so. The slab is Ni40Si40, with its lowest 32 atoms held, in a cell of 1.16 nm² by 22.5 Å, with a dipole correction. Its k-mesh is 2×2 shifted for structures and 3×3 shifted for energies, which are extrapolated from a Gaussian smearing of 0.2 eV. Each energy had a search for lower electronic states. rev-vdW-DF2's also tested for a magnet, and the other methods have spin only where it found one. Free molecules and solids were relaxed in rev-vdW-DF2 too, in cells and meshes of their own, and each method has one cutoff for them and the slab. Atoms count as bonded within 1.22 times the sum of their covalent radii plus 0.1 Å, and hollows of different stacking aren't told apart. Wavenumbers are with the slab held still, so by the reduced mass the stretch of a bond to one of its atoms is too low, by up to about half where that atom is much the lighter.", "search": "The learned potential PET-MAD relaxed 112 starts, which were made by docking it at random sites. It then tried 64 changes to the lowest. Another learned potential relaxed 144 more starts. DFT relaxed 4 of the proposed structures.", "known_errors": ["Against 9 binding energies of H, O and small molecules on Ru, Rh and Ir, derived from measurements, the mean absolute error was 0.33 eV (29% of the mean size) in rev-vdW-DF2, 0.49 (43%) in r²SCAN+rVV10, 0.33 (29%) in optB88-vdW and 0.29 (25%) in RPBE. In rev-vdW-DF2, all of them were too strong. RPBE's error is mostly that of NH₃ and two alkanes, which it binds too weakly or not at all. In rev-vdW-DF2, 7 differences between them of over 0.2 eV (0.61 on average) were 25% off, and 100% had the right sign. So rev-vdW-DF2 missed our pass mark (0.2 eV and 25%, with differences under 50% off and 85% right in sign). Trends between faces are barely tested. No measured case had a halogen, a precursor or a large ligand, or was on Mo or a compound.", "A random 75 early fragments were searched again, about three times as hard and from another seed. In rev-vdW-DF2 that found a state over 0.1 eV lower (3% of a mean formation energy) in 6 of them, by at most 0.8 eV. The larger ones among them had had about 50 to 65 starts on PET-MAD, where later ones have 112."], "first_starts_that_became_something_else_on_PET-MAD": {"CHCN* + H*": 6, "cyclo[CHCHN]*": 4}, "formation_energy_eV": {"reaction": "2 CH4(g) + NH3(g) → CHCHN* + 4.5 H2(g)", "rev-vdW-DF2": 2.07, "r²SCAN+rVV10": 2.24, "optB88-vdW": 2.01, "RPBE": 3.09, "range": "1.08 eV, 46% of their mean size (0.23 eV without RPBE)", "signs": "agree"}, "in_rev-vdW-DF2": {"bonded": "C to 1 Ni and 1 Si; N to 2 Si", "bonds_to_the_slab_Å": {"C1–Si(s)": [1.89], "C1–Ni(s)": [2.16], "N5–Si(s)": [1.8, 1.89]}, "own_bonds_Å": {"C1–H2": 1.1, "C1–C3": 1.41, "C3–H4": 1.1, "C3–N5": 1.38}, "bader_charge_e": -2.06, "bader_charges_e": {"C1": -0.79, "H2": 0.05, "C3": 0.36, "H4": 0.05, "N5": -1.73}, "work_function_eV": {"clean": 5.01, "with_it": 4.73}, "d_band_centre_of_the_bonded_atoms_when_clean_eV": -1.77, "largest_move_of_a_slab_atom_Å": 0.31, "wavenumbers_cm-1": "204 261 330 437 476 559 692 765 869 1027 1217 1270 1375 2994 3028", "poses_and_their_eV_above_it_on_the_structures_mesh": [["C to 1 Ni and 1 Si; N to 2 Si", 0.0], ["C to 1 Ni and 1 Si; C to 1 Ni; N to 1 Ni and 2 Si", 0.09], ["C to 1 Ni and 1 Si; N to 1 Si", 0.34], ["C to 1 Ni and 1 Si; C to 1 Ni; N to 1 Ni and 1 Si", 0.38]], "structure_Å": "C1 0.00 0.00 1.62; H2 0.56 -0.49 2.43; C3 -0.09 1.40 1.76; H4 0.53 1.88 2.53; N5 -0.98 2.24 1.11; Si(s) -0.25 -1.03 0.06; Ni(s) 1.40 0.56 0.09; Si(s) -0.21 3.63 0.09; Si(s) -2.18 1.57 -0.04"}, "run_times": ["a search for a fragment's poses with the learned potential PET-MAD (85 atoms): 397 s on 16 vCPUs (AMD EPYC).", "relaxations with a learned potential, and not DFT (85 atoms): 18 s on one shared H100.", "rev-vdW-DF2 relaxation of a slab, 5 runs (80 to 85 atoms): 40 to 105 s each on 16 vCPUs (AMD EPYC, Intel Xeon).", "rev-vdW-DF2 single point on a slab, with a search for lower electronic states, 4 runs (80 to 85 atoms): 25 to 557 s each on 16 vCPUs (AMD EPYC, Intel Xeon).", "r²SCAN+rVV10 single point on a slab, with a search for lower electronic states, 2 runs (80 to 85 atoms): 243 to 474 s each on 16 vCPUs (Intel Xeon).", "optB88-vdW single point on a slab, with a search for lower electronic states, 2 runs (80 to 85 atoms): 48 to 86 s each on 16 vCPUs (Intel Xeon).", "RPBE single point on a slab, with a search for lower electronic states, 2 runs (80 to 85 atoms): 28 to 38 s each on 16 vCPUs (AMD EPYC).", "rev-vdW-DF2 force constants of an adsorbate by finite differences in the DFT code (85 atoms): 707 s on 16 vCPUs (Intel Xeon)."]}